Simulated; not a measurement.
{"formula": "NiPt2Au", "space_group": "P4/mmm", "property": "Bader charges", "method": {"name": "r²SCAN, with Bader's analysis of the density", "program": "our DFT code", "known_error": "In our tests on over 100 crystals, our DFT code's and VASP's mean charges of an element differed by 0.01 e in the median, and by about 0.3 e at most, in perchlorates, where our DFT code's match a calculation with all the electrons."}, "notes": ["A Bader charge is not an oxidation state: in a salt it's usually smaller, and in an alloy it also counts how the atoms share the space.", "Our own script averages the atoms' charges, and gives any maximum of the density on a bond between two like atoms of a non-metal or metalloid to those atoms.", "Electrons between the atoms, as in an electride, count as an atom's unless the density has a maximum there.", "The values leave out spin–orbit coupling.", "The remaining notes are on the crystal's structure and ground state.", "r²SCAN can give a metal moments that are too large, or that the real one lacks, and can choose the wrong order."], "structure": {"cell": {"a": 2.786, "c": 7.608}, "sites": [["Ni", "1a", 0, 0, 0], ["Pt", "2h", 0.5, 0.5, 0.2196], ["Au", "1b", 0, 0, 0.5]], "relaxed_in": "r²SCAN", "starting_structure": "a calculated one from the Alexandria database"}, "values": {"mean_charges_e": {"Ni": 0.52, "Pt": -0.27, "Au": 0.01}, "mean_basin_volumes_Å3": {"Ni": 9.5, "Pt": 16.6, "Au": 16.4}}, "ground_state": {"method": "r²SCAN", "program": "our DFT code", "energy_above_hull_meV_per_atom": 39, "magnetic_order": "ferromagnetic"}, "run_times": {"this_property": ["Our DFT code, r²SCAN single point with Bader charges (4 atoms, 3,468 k-points, spin-polarised): 1.8 min on 4 vCPUs (Intel Xeon)."]}}